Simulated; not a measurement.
{"formula": "Ba2ZnHfSe5", "space_group": "Cmc2_1", "property": "band gap", "method": {"name": "HSE06, without phonons or spin–orbit coupling, but for the values that name the coupling", "program": "dft", "known_error": "In our tests on 150 semiconductors to which it gave 1 to 4 eV, HSE06 missed the measured gap by 0.3 eV on average, and was up to about 1 eV too narrow in ionic ones."}, "notes": ["The change that spin–orbit coupling makes to the gap is from HSE06 made self-consistent with it.", "In our tests on 16 gaps under 4 eV, HSE06 with the coupling was 0.2 eV narrower than measured on average, and it can be 1 eV narrower in an ionic crystal.", "Coordinates of k are in the reciprocal axes of the conventional cell."], "structure": {"cell": {"a": 4.105, "b": 18.582, "c": 13.037}, "sites": [["Ba", "4a", 0, 0.1139, 0], ["Ba", "4a", 0, 0.1268, 0.3773], ["Zn", "4a", 0, 0.4418, 0.2464], ["Hf", "4a", 0, 0.2077, 0.6736], ["Se", "4a", 0, 0.0614, 0.6432], ["Se", "4a", 0, 0.2886, 0.0381], ["Se", "4a", 0, 0.305, 0.3138], ["Se", "4a", 0, 0.3469, 0.6855], ["Se", "4a", 0, 0.4995, 0.4084]], "relaxed_in": "r²SCAN+rVV10", "starting_structure": "a calculated one from the Alexandria database"}, "values": {"band_gap_eV": 1.45, "gap_type": "indirect", "valence_top_at": "Γ", "conduction_bottom_at": "zone-boundary point k = (0, 1, 0)", "least_direct_gap_eV": 1.55, "least_direct_gap_at": "Γ", "band_gap_with_spin_orbit_eV": 1.33, "least_direct_gap_with_spin_orbit_eV": 1.43}, "ground_state": {"method": "r²SCAN+rVV10", "program": "dft", "energy_above_hull_meV_per_atom": 29, "band_gap_eV": 0.98, "band_gap_with_spin_orbit_eV": 0.88, "magnetic_order": "none"}, "run_times": {"this_property": ["HSE06 single point with band energies (18 atoms, 40 k-points, bands at 2 k-points): 49 s on 32 vCPUs (AMD EPYC).", "HSE06 single point with band energies (18 atoms, 10 k-points, bands at 1 k-point): 27 s on 16 vCPUs (AMD EPYC).", "HSE06+SOC single point with band energies (18 atoms, 10 k-points, bands at 1 k-point): 1.9 min on 32 vCPUs (AMD EPYC).", "Together these used 94 vCPU-minutes."]}}